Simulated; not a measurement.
{"material": "amorphous SiO₂/largely crystalline HfO₂ with an oxide layer of 75% Sr and 25% V", "family": "dipole layers between amorphous silica and largely crystalline hafnia", "design": {"dopant": "V", "codopant": "Sr", "share": 75}, "added_cations_1e14_per_cm2": {"Sr": 5.44, "V": 1.81}, "method": "Learned potentials made this structure. NEP89 quenched the two films, and PET-MAD relaxed them, and then, with every mass set to 25 u, melted the middle of the stack at 5000 K, held it at 3200 K for 4.5 ps, cooled it to 1400 K in 9 ps and then to 100 K, and relaxed it. r²SCAN at 500 eV (PAW, Γ point, dipole correction) then relaxed it for up to 12 steps, towards 0.12 eV/Å. Atoms tagged 0 stayed where the potentials put them, and those tagged 2 moved as one body. The undoped stacks' and crystalline oxides' values were calculated beforehand in the DFT code, with the same PAW files. A threshold shift is the vacuum step of a blank, which is the same stack with a layer of HfO₂, less this stack's.", "check_against_measurements": "This method missed its check: for six elements, differences between mean shifts were 0.32 V off, where 0.25 was allowed and predicting no change gives 0.44. That supports a large change's direction, and not its size. The other quantities are unchecked. Measured with Sr alone, in other stacks: the most negative of five caps of unknown dose (Kirsch et al., Applied Physics Letters, 2008), whose shifts were 0.25 to 0.6 V in size (Sivasubramani et al., VLSI Symposium 2007). No measured shift was compared for V.", "limits": "There is no silicon channel, gate metal or fixed charge, and the layer was put at the interface by hand. The potentials have no explicit long-range electrostatics. PET-MAD's energies favour large dipoles more than r²SCAN's do, so it probably exaggerates differences between layers. The slab's free faces can set its gap. The melt's height is fixed by an assumed volume for each oxide, which the added thickness mostly repeats.", "note": "This is one small glass. Its step scatters from glass to glass by 0.6 to 1.2 V, depending on the layer, so only the mean of many is a prediction. A state's shares are as the DFT code divides it among the atoms, and another division would give other shares.", "zero_of_the_shifts": "The blank only adds HfO₂ to HfO₂, which should shift nothing, yet its vacuum step lies 0.26 ± 0.05 V from that of the stack with no layer, for an unknown cause. So the zero of these shifts is unsure by about that much, and those from the blank were mostly more negative than the measured ones.", "threshold_shift_of_all_cells_V": {"mean": -0.966, "standard_error": 0.083, "cells": 128, "mean_from_the_stack_with_no_layer": -0.702}, "r2SCAN": {"vacuum_step_hafnia_less_silica_eV": -0.621, "slab_gap_eV": 2.679, "highest_filled_state_shares": {"O": 0.94, "Si": 0.0, "Hf": 0.04, "V": 0.0, "Sr": 0.02}, "lowest_empty_state_shares": {"O": 0.28, "Si": 0.0, "Hf": 0.0, "V": 0.71, "Sr": 0.01}, "threshold_shift_V": -0.88, "largest_force_left_eV_per_angstrom": 0.057, "dopants": {"Sr": {"effective_coordination_number": 4.72, "oxygen_bond_angstrom": 2.51, "share_of_its_oxygens_on_Si": 0.5, "share_of_its_oxygens_on_Hf": 0.36}, "V": {"effective_coordination_number": 3.75, "oxygen_bond_angstrom": 1.718, "share_of_its_oxygens_on_Si": 0.14, "share_of_its_oxygens_on_Hf": 0.29}}, "Si_O_Si_bridges": 45, "oxygens_on_one_Si": 6, "O_O_bonds": 0}, "structure_from_the_learned_potentials": {"cell_angstrom": [10.5, 10.5, 29.0], "elements": "O Si O O O O Si O O O Si O O O Si O O Si O Si O Si O O O Si O Si Si O Si Si O O O O Si O O O O O Si O O O O O Si Si Si Si O O O O O O O O Si O O Si Si Si O O Si O Si O O Hf O Hf Hf Hf Hf O Hf O Hf Hf O O Hf O Hf O Hf O Hf O O Hf O O O Hf O Hf O O O O O O O O O O Hf O O O O O O O O O O O Hf Hf Hf O Hf O O Hf O O O O Hf O Hf O Hf O O O V Sr Sr O O Sr O Sr O O O Sr O O O O V Sr O", "tags": "0101000010011010010001010111010000100011110111101101010110111110100100111122112212211212121122221111122122211221212221111222122111121211122221211111111111111111111", "positions_angstrom": [[2.121, 7.28, 5.015], [6.508, 8.981, 9.657], [10.264, 1.556, 7.75], [1.301, 0.598, 13.064], [2.691, 8.242, 7.504], [8.355, 8.876, 6.569], [4.831, 10.38, 5.898], [0.05, 10.174, 5.789], [6.977, 0.025, 9.864], [6.27, 8.581, 8.137], [0.687, 0.964, 6.526], [1.692, 9.046, 11.457], [1.653, 2.742, 9.529], [10.127, 7.461, 5.386], [1.067, 7.595, 11.175], [0.096, 8.623, 7.802], [5.405, 4.219, 6.164], [4.967, 5.004, 9.889], [1.073, 3.748, 7.354], [0.381, 2.865, 8.509], [3.674, 9.359, 5.32], [9.364, 3.126, 10.98], [3.021, 3.514, 5.492], [7.716, 6.865, 12.293], [0.8, 4.905, 5.031], [3.02, 2.475, 10.314], [2.746, 2.414, 11.911], [2.157, 9.701, 12.882], [0.868, 6.426, 5.598], [4.294, 3.504, 10.151], [1.425, 3.586, 5.779], [3.498, 0.993, 8.121], [4.831, 1.484, 5.424], [4.603, 10.494, 7.491], [6.427, 0.807, 12.434], [6.742, 6.724, 6.407], [9.913, 8.779, 6.339], [4.023, 2.496, 7.723], [3.468, 1.006, 9.731], [1.267, 2.994, 14.18], [7.794, 8.049, 10.037], [8.761, 4.491, 11.584], [6.857, 8.356, 6.651], [3.862, 5.978, 10.541], [1.765, 6.442, 12.084], [9.714, 3.468, 9.428], [6.32, 4.998, 10.792], [1.055, 6.288, 7.217], [3.382, 6.093, 12.095], [7.403, 5.27, 12.019], [1.317, 7.613, 8.107], [8.47, 8.071, 11.495], [0.813, 2.128, 5.376], [10.004, 7.64, 11.511], [2.126, 0.716, 7.269], [3.746, 10.019, 12.638], [4.455, 1.42, 16.97], [6.137, 9.443, 5.655], [8.364, 1.861, 11.013], [1.346, 7.218, 9.641], [4.828, 8.846, 12.27], [0.148, 2.68, 11.821], [4.084, 7.448, 12.683], [5.452, 5.758, 6.778], [7.52, 0.527, 11.313], [3.242, 7.932, 5.986], [4.287, 6.706, 6.171], [5.265, 8.75, 10.686], [4.372, 2.923, 6.18], [5.309, 5.519, 8.384], [1.342, 2.23, 12.811], [6.835, 4.712, 13.38], [4.594, 2.105, 19.776], [7.823, 5.913, 18.152], [2.594, 3.348, 21.964], [4.345, 4.762, 22.45], [4.389, 5.998, 18.033], [9.388, 3.288, 19.854], [4.344, 10.009, 22.464], [6.099, 5.874, 22.17], [6.112, 8.393, 19.742], [9.593, 3.344, 21.968], [0.844, 4.759, 22.45], [2.519, 8.206, 19.809], [2.415, 6.92, 18.101], [2.594, 0.622, 22.168], [9.65, 8.234, 19.808], [4.343, 8.635, 23.935], [0.835, 0.296, 18.382], [7.841, 3.386, 23.923], [4.138, 0.429, 18.758], [6.048, 4.624, 18.248], [9.595, 2.093, 23.552], [2.594, 8.596, 21.98], [4.341, 3.39, 23.921], [0.846, 10.007, 22.464], [0.806, 0.982, 16.572], [7.838, 7.294, 19.895], [2.911, 4.38, 18.199], [0.813, 5.643, 18.291], [4.36, 7.289, 19.768], [7.846, 4.76, 22.453], [0.844, 6.194, 23.981], [7.905, 9.778, 20.338], [4.345, 0.951, 23.98], [6.092, 3.349, 21.966], [6.092, 8.597, 21.98], [0.85, 4.205, 20.07], [7.833, 4.606, 20.329], [0.845, 0.95, 23.982], [0.847, 3.388, 23.921], [9.542, 9.631, 18.19], [2.595, 7.341, 23.559], [4.362, 4.591, 20.386], [7.85, 6.193, 23.984], [9.594, 0.616, 22.172], [6.097, 0.622, 22.17], [0.841, 7.08, 20.107], [9.374, 4.311, 18.18], [7.575, 2.11, 19.801], [2.289, 1.648, 18.9], [9.596, 5.872, 22.166], [9.593, 8.593, 21.979], [4.345, 6.195, 23.979], [6.082, 3.494, 19.878], [7.843, 10.007, 22.466], [6.095, 2.098, 23.551], [9.714, 6.902, 18.18], [2.81, 3.328, 19.856], [9.884, 1.532, 19.088], [2.61, 9.624, 18.289], [2.596, 2.098, 23.549], [4.292, 9.739, 20.372], [2.593, 5.874, 22.165], [0.884, 5.035, 16.41], [0.829, 9.673, 20.27], [8.019, 0.475, 18.715], [7.845, 0.948, 23.985], [9.596, 7.34, 23.559], [0.845, 8.635, 23.935], [6.096, 7.343, 23.561], [6.17, 7.232, 17.999], [7.84, 8.634, 23.937], [6.077, 10.1, 18.487], [7.314, 10.114, 14.022], [6.348, 6.743, 14.822], [9.272, 3.845, 15.672], [6.068, 10.463, 15.282], [3.656, 4.941, 13.127], [10.331, 10.037, 15.022], [5.816, 2.72, 15.11], [2.301, 6.504, 14.991], [8.407, 0.873, 14.224], [7.452, 1.631, 17.05], [7.941, 5.701, 16.247], [5.18, 3.022, 12.827], [8.188, 8.844, 14.658], [6.079, 8.834, 13.251], [1.748, 8.792, 14.13], [8.347, 9.672, 11.981], [5.982, 1.465, 16.136], [2.376, 2.857, 16.284], [4.332, 6.166, 16.127]]}, "structure_after_r2SCAN": {"cell_angstrom": [10.5, 10.5, 29.0], "elements": "O Si O O O O Si O O O Si O O O Si O O Si O Si O Si O O O Si O Si Si O Si Si O O O O Si O O O O O Si O O O O O Si Si Si Si O O O O O O O O Si O O Si Si Si O O Si O Si O O Hf O Hf Hf Hf Hf O Hf O Hf Hf O O Hf O Hf O Hf O Hf O O Hf O O O Hf O Hf O O O O O O O O O O Hf O O O O O O O O O O O Hf Hf Hf O Hf O O Hf O O O O Hf O Hf O Hf O O O V Sr Sr O O Sr O Sr O O O Sr O O O O V Sr O", "tags": "0101000010011010010001010111010000100011110111101101010110111110100100111122112212211212121122221111122122211221212221111222122111121211122221211111111111111111111", "positions_angstrom": [[2.121, 7.28, 5.015], [6.514, 9.026, 9.652], [10.264, 1.556, 7.75], [1.3, 0.694, 13.104], [2.691, 8.242, 7.504], [8.355, 8.876, 6.569], [4.831, 10.38, 5.898], [0.05, 10.174, 5.789], [7.027, 0.06, 9.85], [6.27, 8.581, 8.137], [0.687, 0.964, 6.526], [1.642, 9.134, 11.484], [1.657, 2.711, 9.523], [10.127, 7.461, 5.386], [1.07, 7.664, 11.183], [0.096, 8.623, 7.802], [5.405, 4.219, 6.164], [4.963, 5.034, 9.897], [1.073, 3.748, 7.354], [0.381, 2.865, 8.509], [3.674, 9.359, 5.32], [9.422, 3.164, 11.016], [3.021, 3.514, 5.492], [7.728, 6.899, 12.303], [0.8, 4.905, 5.031], [3.037, 2.487, 10.308], [2.787, 2.441, 11.906], [2.132, 9.783, 12.908], [0.868, 6.426, 5.598], [4.29, 3.538, 10.136], [1.425, 3.586, 5.779], [3.498, 0.993, 8.121], [4.831, 1.484, 5.424], [4.603, 10.494, 7.491], [6.482, 0.916, 12.399], [6.742, 6.724, 6.407], [9.913, 8.779, 6.339], [4.023, 2.496, 7.723], [3.494, 1.016, 9.731], [1.481, 3.094, 14.228], [7.778, 8.07, 10.04], [8.715, 4.488, 11.595], [6.857, 8.356, 6.651], [3.863, 6.024, 10.531], [1.782, 6.524, 12.093], [9.757, 3.511, 9.454], [6.312, 5.051, 10.798], [1.055, 6.288, 7.217], [3.398, 6.168, 12.088], [7.384, 5.308, 12.035], [1.317, 7.613, 8.107], [8.469, 8.1, 11.49], [0.813, 2.128, 5.376], [9.999, 7.656, 11.476], [2.126, 0.716, 7.269], [3.725, 10.083, 12.654], [4.577, 1.622, 17.062], [6.137, 9.443, 5.655], [8.539, 1.816, 11.005], [1.373, 7.28, 9.652], [4.831, 8.934, 12.274], [0.211, 2.845, 11.914], [4.098, 7.526, 12.66], [5.452, 5.758, 6.778], [7.578, 0.564, 11.303], [3.242, 7.932, 5.986], [4.287, 6.706, 6.171], [5.266, 8.845, 10.686], [4.372, 2.923, 6.18], [5.309, 5.519, 8.384], [1.417, 2.325, 12.861], [6.796, 4.795, 13.401], [4.653, 2.319, 19.872], [7.876, 6.128, 18.262], [2.661, 3.546, 22.07], [4.412, 4.96, 22.555], [4.442, 6.211, 18.122], [9.446, 3.488, 19.96], [4.411, 10.208, 22.569], [6.166, 6.072, 22.275], [6.174, 8.609, 19.837], [9.66, 3.542, 22.074], [0.911, 4.958, 22.555], [2.588, 8.42, 19.913], [2.476, 7.131, 18.209], [2.661, 0.82, 22.273], [9.718, 8.44, 19.915], [4.41, 8.834, 24.041], [0.907, 0.5, 18.481], [7.907, 3.585, 24.028], [4.219, 0.644, 18.859], [6.103, 4.83, 18.348], [9.662, 2.292, 23.657], [2.66, 8.794, 22.085], [4.408, 3.588, 24.026], [0.912, 10.206, 22.569], [0.83, 1.16, 16.658], [7.897, 7.507, 19.994], [2.977, 4.588, 18.302], [0.889, 5.842, 18.403], [4.424, 7.502, 19.866], [7.913, 4.958, 22.559], [0.911, 6.392, 24.086], [7.982, 9.992, 20.433], [4.412, 1.149, 24.086], [6.158, 3.548, 22.071], [6.159, 8.796, 22.086], [0.914, 4.413, 20.163], [7.892, 4.814, 20.432], [0.912, 1.148, 24.087], [0.914, 3.587, 24.026], [9.621, 9.826, 18.277], [2.662, 7.539, 23.665], [4.421, 4.8, 20.486], [7.917, 6.392, 24.089], [9.661, 0.815, 22.278], [6.163, 0.82, 22.275], [0.91, 7.287, 20.216], [9.426, 4.508, 18.289], [7.632, 2.337, 19.823], [2.362, 1.873, 18.949], [9.663, 6.07, 22.271], [9.659, 8.792, 22.084], [4.411, 6.393, 24.085], [6.142, 3.715, 19.988], [7.91, 10.206, 22.571], [6.162, 2.296, 23.656], [9.779, 7.094, 18.301], [2.879, 3.534, 19.957], [9.966, 1.728, 19.219], [2.689, 9.843, 18.39], [2.662, 2.297, 23.655], [4.363, 9.955, 20.467], [2.66, 6.072, 22.27], [0.94, 5.203, 16.52], [0.898, 9.881, 20.364], [8.106, 0.673, 18.809], [7.912, 1.147, 24.091], [9.663, 7.538, 23.665], [0.912, 8.834, 24.041], [6.163, 7.541, 23.666], [6.226, 7.443, 18.097], [7.907, 8.832, 24.042], [6.155, 10.312, 18.582], [7.334, 10.204, 14.043], [6.399, 6.84, 14.876], [9.319, 3.998, 15.874], [6.098, 10.652, 15.277], [3.676, 5.025, 13.127], [10.347, 10.146, 15.144], [5.939, 2.894, 15.197], [2.354, 6.569, 14.996], [8.462, 0.932, 14.181], [7.598, 1.754, 17.067], [8.005, 5.892, 16.352], [5.171, 3.067, 12.918], [8.183, 8.944, 14.734], [6.08, 8.946, 13.262], [1.723, 8.873, 14.157], [8.353, 9.69, 11.982], [6.092, 1.626, 16.202], [2.438, 3.01, 16.41], [4.374, 6.334, 16.206]]}, "run_times": ["melt and quench of 2 cells with the learned potential PET-MAD, 64 runs (163 atoms): 2,560 to 5,248 s each on 4 vCPUs (AMD EPYC, Intel Xeon).", "r²SCAN relaxation, 128 runs (163 atoms): 107 to 1,574 s each on 16 vCPUs (AMD EPYC, Intel Xeon).", "HSE06 single point, 4 runs (163 atoms): 439 to 1,027 s each on 16 vCPUs (AMD EPYC, Intel Xeon)."]}